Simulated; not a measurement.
{"formula": "YOF", "space_group": "P2_1/c", "property": "Seebeck coefficient against doping and temperature", "of": {"carriers": "electrons"}, "method": {"name": "Boltzmann equation at a constant relaxation time, on r²SCAN's bands with spin–orbit coupling", "program": "The DFT code and BoltzTraP2 26.3.1"}, "notes": ["BoltzTraP2 interpolated the bands from 376 k-points that symmetry leaves distinct, and misses further points near the edges by about 2 meV.", "Each mass is that of one parabolic band with as many electrons and the same conductivity or Seebeck coefficient.", "The values without an axis are for grains of all orientations side by side. In so low a symmetry the axes are the conductivity's principal ones, which are found anew at each doping and temperature.", "While one sign of carrier conducts, the coefficient depends on how the relaxation time changes with energy, and not on its length. The second set of values has scattering in proportion to the density of states, which in doped crystals missed measurements by more, nearly always falling short, and sometimes had the wrong sign.", "Doping only moves the Fermi level in the static crystal's bands, which is crude at 10²¹ per cm³. Phonon drag and polarons are left out, and whether the crystal can be so doped or so heated isn't calculated.", "The remaining notes are on the crystal's structure and ground state.", "The gap in r²SCAN is typically 20 to 30% too narrow, by our tests."], "caution": "Some of these results are doubtful; see the notes after them.", "structure": {"cell": {"a": 5.607, "b": 5.502, "c": 5.596, "beta": 99.7}, "sites": [["Y", "4e", 0.1953, 0.0245, 0.2863], ["O", "4e", 0.036, 0.7478, 0.51], ["F", "4e", 0.4468, 0.1868, 0.6422]], "relaxed_in": "r²SCAN", "starting_structure": "a calculated one from the Alexandria database"}, "values": {"net_doping_per_cm3": [1e+18, 1e+19, 1e+20, 1e+21], "seebeck_coefficient_microvolt_per_K": {"300 K": [-416, -224, -76, -39], "600 K": [-513, -318, -146, -80], "900 K": [-604, -408, -229, -126]}, "seebeck_coefficient_with_scattering_by_density_of_states_microvolt_per_K": {"300 K": [-366, -180, -48, 119], "600 K": [-457, -262, -89, 65], "900 K": [-526, -330, -144, 15]}, "seebeck_coefficient_by_axis_microvolt_per_K": {"best conducting": {"300 K": [-417, -225, -78, -52], "600 K": [-516, -321, -151, -104], "900 K": [-613, -417, -241, -156]}, "second": {"300 K": [-416, -224, -74, -36], "600 K": [-508, -312, -137, -63], "900 K": [-592, -396, -214, -110]}, "third": {"300 K": [-415, -223, -75, -21], "600 K": [-514, -319, -150, -64], "900 K": [-607, -411, -229, -97]}}, "conductivity_over_relaxation_time_1e18_per_ohm_m_s": {"300 K": [0.05, 0.5, 4.8, 19], "600 K": [0.046, 0.45, 4.0, 17], "900 K": [0.031, 0.31, 2.7, 14]}, "conductivity_over_relaxation_time_by_axis_1e18_per_ohm_m_s": {"best conducting": {"300 K": [0.053, 0.53, 5.1, 24], "600 K": [0.049, 0.49, 4.4, 21], "900 K": [0.034, 0.34, 3.0, 18]}, "second": {"300 K": [0.053, 0.53, 5.0, 18], "600 K": [0.047, 0.47, 4.1, 15], "900 K": [0.031, 0.3, 2.6, 12]}, "third": {"300 K": [0.045, 0.44, 4.2, 15], "600 K": [0.04, 0.4, 3.6, 14], "900 K": [0.028, 0.27, 2.4, 12]}}, "fermi_level_above_the_conduction_band_bottom_eV": {"300 K": [-0.06, 0.01, 0.13, 0.35], "600 K": [-0.18, -0.06, 0.1, 0.31], "900 K": [-0.35, -0.17, 0.03, 0.25]}, "conductivity_mass_in_electron_masses": {"300 K": [0.56, 0.56, 0.59, 1.5], "600 K": [0.62, 0.62, 0.7, 1.7], "900 K": [0.91, 0.92, 1.0, 2.0]}, "seebeck_mass_in_electron_masses": {"300 K": [0.55, 0.55, 0.56, 1.3], "600 K": [0.58, 0.59, 0.63, 1.4], "900 K": [0.79, 0.8, 0.88, 1.6]}, "highest_power_factor_over_relaxation_time_1e10_W_per_m_K2_s": {"300 K": 3.0, "600 K": 11, "900 K": 22}, "doping_at_that_power_factor_per_cm3": {"300 K": 4e+19, "600 K": 1e+21, "900 K": 1e+21}, "seebeck_coefficient_at_that_power_factor_microvolt_per_K": {"300 K": -129, "600 K": -80, "900 K": -126}, "with_a_coefficient_of_at_least_100_microvolt_per_K": {"highest_power_factor_over_relaxation_time_1e10_W_per_m_K2_s": {"600 K": 8.8}, "doping_at_that_power_factor_per_cm3": {"600 K": 3e+20}, "seebeck_coefficient_at_that_power_factor_microvolt_per_K": {"600 K": -101}}, "gap_of_these_bands_eV": 5.61}, "ground_state": {"method": "r²SCAN", "program": "dft", "energy_above_hull_meV_per_atom": 6, "magnetic_order": "none"}, "notes_on_the_results": {"notes": ["The bands have a gap of 5.61 eV, against a gap of 5.61 eV without spin–orbit coupling.", "Within 0.3 eV of their bottom, the conduction bands have minima at Γ (one valley).", "The highest power factor is sought among the dopings of 10¹⁷ to 10²¹ per cm³ that give the coefficient the carriers' own sign, and leave the Fermi level within 0.5 eV of the gap. At 600 and 900 K it is still rising at one of those limits. At 600 K its coefficient is under 100 μV/K in size, so the carriers' own conduction of heat would leave a poor thermoelectric.", "The remaining notes are on the crystal's structure and ground state.", "The crystal lies 6 meV per atom above another structure of this formula, a measured one (COD 2106385) in space group R-3m."], "on_the_method": {"known_error": "In our only tests with gaps over 1 eV in r²SCAN, on three oxides and TiCoSb, whose gaps reach 2.2 eV, it fell short of all 14 measured coefficients, typically by a third."}}, "run_times": {"this_property": ["r²SCAN+SOC single point with band energies, 3 runs (12 atoms, 60 k-points): from 12 s (bands at 73 k-points) to 43 s (bands at 301 k-points) on 16 vCPUs (AMD EPYC), summing to 67 s.", "BoltzTraP2, band interpolation and Boltzmann transport (12 atoms, 10 bands, 376 irreducible k-points): 6 s on 4 vCPUs (AMD EPYC).", "BoltzTraP2, band interpolation and search for valleys (12 atoms, 10 bands, 376 irreducible k-points): 3 s on 4 vCPUs (AMD EPYC).", "Together these used 18 vCPU-minutes."]}}